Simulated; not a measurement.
{"material": "amorphous SiO₂/largely crystalline HfO₂ with an oxide layer of 50% Ba and 50% In, at 3.6×10¹⁴ cations/cm²", "family": "thinner and thicker dipole layers between amorphous silica and largely crystalline hafnia", "design": {"dopant": "Ba", "codopant": "In", "share": 50, "cations": 4}, "added_cations_1e14_per_cm2": {"Ba": 1.81, "In": 1.81}, "method": "Learned potentials made this structure. NEP89 quenched the two films, and PET-MAD relaxed them, and then, with every mass set to 25 u, melted the middle of the stack at 5000 K, held it at 3200 K for 4.5 ps, cooled it to 1400 K in 9 ps and then to 100 K, and relaxed it. r²SCAN at 500 eV (PAW, Γ point, dipole correction) then relaxed it for up to 12 steps, towards 0.12 eV/Å. Atoms tagged 0 stayed where the potentials put them, and those tagged 2 moved as one body. The undoped stacks' and crystalline oxides' values were calculated beforehand in the DFT code, with the same PAW files. A threshold shift is the vacuum step of a blank, which is the same stack with a layer of HfO₂, less this stack's. The blank's layer has as many cations as this one. What HSE06 adds to the blank is taken from a blank with eight. No cell was tested for whether bonds still join the silica to the hafnia.", "check_against_measurements": "At this dose the method failed its check. With La, Al and Y, mean shifts from the blank were 0.165 V off, where predicting no shift gives 0.166, though the three came out in the measured order. From the stack with no layer, which wasn't the check's zero, they were 0.05 V off. The measured values were interpolated or scaled from other doses, and the other elements and quantities are unchecked at this one. No measured shift was compared for Ba. No measured shift was compared for In.", "limits": "There is no silicon channel, gate metal or fixed charge, and the layer was put at the interface by hand. The potentials have no explicit long-range electrostatics. PET-MAD's energies favour large dipoles more than r²SCAN's do, so it probably exaggerates differences between layers. The slab's free faces can set its gap. The melt's height is fixed by an assumed volume for each oxide, which the added thickness mostly repeats.", "note": "This is one small glass. Its step scatters from glass to glass by 0.6 to 1.2 V, depending on the layer, so only the mean of many is a prediction. A state's shares are as the DFT code divides it among the atoms, and another division would give other shares.", "zero_of_the_shifts": "The blank only adds HfO₂ to HfO₂, which should shift nothing, yet its vacuum step lies 0.21 ± 0.05 V from that of the stack with no layer, for an unknown cause. So the zero of these shifts is unsure by about that much, and those from the blank were mostly more negative than the measured ones.", "threshold_shift_of_all_cells_V": {"mean": -0.468, "standard_error": 0.082, "cells": 128, "mean_from_the_stack_with_no_layer": -0.255}, "r2SCAN": {"vacuum_step_hafnia_less_silica_eV": -1.687, "slab_gap_eV": 4.125, "highest_filled_state_shares": {"O": 0.95, "Si": 0.02, "Hf": 0.01, "In": 0.01, "Ba": 0.0}, "lowest_empty_state_shares": {"O": 0.39, "Si": 0.0, "Hf": 0.6, "In": 0.0, "Ba": 0.0}, "threshold_shift_V": -0.178, "largest_force_left_eV_per_angstrom": 0.126, "dopants": {"Ba": {"effective_coordination_number": 5.07, "oxygen_bond_angstrom": 2.677, "share_of_its_oxygens_on_Si": 0.64, "share_of_its_oxygens_on_Hf": 0.64}, "In": {"effective_coordination_number": 4.43, "oxygen_bond_angstrom": 2.089, "share_of_its_oxygens_on_Si": 0.78, "share_of_its_oxygens_on_Hf": 0.33}}, "Si_O_Si_bridges": 41, "oxygens_on_one_Si": 14, "O_O_bonds": 0}, "structure_from_the_learned_potentials": {"cell_angstrom": [10.5, 10.5, 28.0], "elements": "O Si O O Si Si O O O O O Si O Si O Si O O Si O O O O Si Si O Si O Si O Si O O O Si Si O O Si O O O Si O Si O Si Si Si O O O Si Si O O O Si O O O O O O O Si O O O O O O O O O Hf Hf O O O O O O O O Hf O O O O O O O Hf O O O O O O Hf Hf O O O O Hf O Hf Hf O O O Hf Hf O O O O Hf O O O Hf O Hf O O O Hf Hf Hf O Hf O Hf O Hf Hf Hf Hf O O Hf In O O Ba In Ba O O O", "tags": "100000110010011000101101101111001010101110010001001100001110001000001010212211122222122112221212211112211111122111121221112122222222221111221111111111111", "positions_angstrom": [[8.491, 9.347, 9.683], [5.124, 1.172, 6.251], [5.323, 3.706, 8.589], [8.865, 1.651, 5.954], [7.66, 2.62, 6.473], [10.136, 1.412, 6.924], [7.492, 1.461, 12.622], [4.968, 1.057, 12.595], [8.237, 4.099, 6.221], [4.528, 6.225, 8.595], [3.389, 0.244, 10.686], [8.641, 9.618, 8.081], [7.549, 8.554, 5.23], [3.005, 9.245, 14.362], [10.081, 4.402, 9.988], [0.167, 6.698, 8.615], [8.772, 8.165, 7.379], [3.753, 8.69, 9.056], [2.662, 9.868, 9.482], [9.89, 0.076, 7.803], [9.624, 1.908, 10.563], [2.663, 0.144, 13.421], [0.75, 8.021, 7.819], [10.495, 5.384, 11.303], [3.403, 0.914, 12.157], [2.434, 0.303, 8.115], [7.315, 8.668, 10.637], [8.105, 7.89, 11.804], [2.324, 3.51, 10.907], [3.416, 4.324, 10.042], [5.025, 7.752, 8.64], [9.002, 6.321, 5.411], [6.159, 1.824, 10.317], [10.246, 2.674, 7.953], [9.292, 3.178, 15.45], [6.013, 2.256, 8.786], [8.348, 8.596, 19.068], [3.163, 4.462, 7.192], [10.425, 2.904, 9.559], [0.568, 6.76, 12.398], [6.509, 9.893, 11.36], [3.552, 1.296, 5.871], [1.809, 5.321, 6.89], [2.848, 2.449, 12.053], [9.44, 5.14, 6.439], [1.423, 5.681, 8.443], [2.34, 0.419, 6.505], [0.708, 6.969, 14.044], [8.935, 7.883, 5.771], [7.305, 10.165, 7.357], [1.326, 9.318, 10.15], [9.241, 4.897, 12.234], [4.047, 4.688, 8.584], [1.264, 8.144, 6.27], [5.156, 1.198, 7.889], [0.493, 4.634, 6.169], [6.251, 7.878, 9.718], [6.286, 0.976, 11.674], [1.503, 2.611, 9.844], [9.471, 5.82, 7.917], [0.996, 1.225, 6.1], [10.416, 8.448, 5.366], [9.693, 7.394, 14.427], [2.024, 6.709, 6.023], [6.22, 2.295, 5.761], [6.49, 9.203, 6.308], [7.465, 2.416, 8.077], [5.609, 8.139, 7.164], [10.324, 6.826, 10.194], [2.268, 9.375, 5.983], [8.52, 4.593, 15.325], [5.518, 10.246, 5.574], [4.437, 5.144, 22.72], [2.741, 6.721, 17.398], [6.921, 10.392, 20.953], [8.396, 3.393, 22.34], [9.428, 6.848, 18.582], [5.575, 8.647, 19.164], [2.878, 4.008, 17.291], [1.671, 3.389, 20.954], [4.439, 8.641, 22.717], [6.918, 3.394, 20.957], [9.644, 3.401, 20.752], [4.439, 1.642, 22.717], [5.633, 10.359, 17.119], [5.806, 5.144, 21.247], [4.397, 10.395, 20.76], [8.329, 1.809, 18.678], [10.086, 2.558, 14.18], [1.672, 6.889, 20.956], [1.997, 1.637, 22.767], [9.691, 1.645, 22.706], [0.287, 1.676, 19.123], [0.558, 5.14, 21.239], [0.422, 10.268, 17.112], [7.251, 8.644, 22.768], [1.996, 5.137, 22.769], [10.424, 3.462, 16.687], [3.085, 8.873, 18.67], [5.639, 1.649, 19.101], [1.565, 8.63, 17.362], [0.561, 8.639, 21.237], [4.393, 6.895, 20.762], [5.643, 7.019, 17.156], [8.122, 7.159, 16.981], [8.162, 2.132, 15.898], [6.922, 1.537, 17.327], [5.088, 5.179, 19.085], [6.993, 5.495, 16.569], [0.562, 1.639, 21.236], [7.252, 1.642, 22.767], [5.922, 3.439, 17.089], [8.118, 10.256, 17.14], [9.615, 10.429, 18.598], [4.387, 3.339, 18.453], [1.997, 8.641, 22.768], [1.74, 8.22, 14.146], [6.92, 6.892, 20.958], [1.674, 10.39, 20.951], [1.407, 5.299, 16.889], [8.342, 4.974, 18.237], [2.767, 9.646, 15.947], [9.69, 5.145, 22.713], [9.652, 3.368, 18.682], [9.692, 8.641, 22.708], [8.397, 6.891, 22.341], [4.392, 3.398, 20.762], [9.644, 6.894, 20.752], [7.25, 5.142, 22.77], [3.142, 3.388, 22.346], [8.398, 10.391, 22.338], [5.809, 1.642, 21.246], [9.647, 10.393, 20.752], [3.144, 10.389, 22.344], [0.357, 8.642, 19.112], [9.437, 1.575, 12.476], [3.271, 1.554, 18.13], [4.293, 7.013, 18.62], [3.143, 6.889, 22.346], [5.81, 8.643, 21.245], [4.286, 10.496, 18.646], [0.387, 5.107, 18.964], [0.261, 7.041, 17.108], [6.962, 8.679, 17.671], [10.392, 8.621, 11.44], [1.398, 4.572, 11.685], [6.717, 6.308, 14.745], [6.828, 8.949, 14.043], [8.396, 5.978, 13.653], [1.867, 1.622, 15.921], [4.451, 8.749, 14.017], [9.907, 10.241, 12.593], [1.256, 5.7, 14.934]]}, "structure_after_r2SCAN": {"cell_angstrom": [10.5, 10.5, 28.0], "elements": "O Si O O Si Si O O O O O Si O Si O Si O O Si O O O O Si Si O Si O Si O Si O O O Si Si O O Si O O O Si O Si O Si Si Si O O O Si Si O O O Si O O O O O O O Si O O O O O O O O O Hf Hf O O O O O O O O Hf O O O O O O O Hf O O O O O O Hf Hf O O O O Hf O Hf Hf O O O Hf Hf O O O O Hf O O O Hf O Hf O O O Hf Hf Hf O Hf O Hf O Hf Hf Hf Hf O O Hf In O O Ba In Ba O O O", "tags": "100000110010011000101101101111001010101110010001001100001110001000001010212211122222122112221212211112211111122111121221112122222222221111221111111111111", "positions_angstrom": [[8.483, 9.366, 9.688], [5.124, 1.172, 6.251], [5.323, 3.706, 8.589], [8.865, 1.651, 5.954], [7.66, 2.62, 6.473], [10.136, 1.412, 6.924], [7.424, 1.44, 12.626], [4.904, 1.053, 12.589], [8.237, 4.099, 6.221], [4.528, 6.225, 8.595], [3.408, 0.355, 10.595], [8.641, 9.618, 8.081], [7.549, 8.554, 5.23], [2.851, 9.464, 14.221], [10.088, 4.459, 9.97], [0.167, 6.698, 8.615], [8.772, 8.165, 7.379], [3.753, 8.69, 9.056], [2.686, 9.888, 9.462], [9.89, 0.076, 7.803], [9.452, 1.99, 10.491], [2.47, 0.274, 13.229], [0.75, 8.021, 7.819], [10.509, 5.488, 11.248], [3.353, 1.013, 12.059], [2.434, 0.303, 8.115], [7.27, 8.712, 10.609], [8.027, 7.96, 11.801], [2.285, 3.597, 10.909], [3.386, 4.333, 10.011], [5.025, 7.752, 8.64], [9.002, 6.321, 5.411], [6.122, 1.877, 10.33], [10.246, 2.674, 7.953], [9.272, 3.574, 15.12], [6.013, 2.256, 8.786], [8.344, 8.994, 18.714], [3.163, 4.462, 7.192], [10.366, 2.945, 9.555], [0.694, 7.034, 12.363], [6.42, 9.928, 11.281], [3.552, 1.296, 5.871], [1.809, 5.321, 6.89], [2.885, 2.575, 12.043], [9.44, 5.14, 6.439], [1.423, 5.681, 8.443], [2.34, 0.419, 6.505], [0.574, 7.214, 13.997], [8.935, 7.883, 5.771], [7.305, 10.165, 7.357], [1.356, 9.361, 10.14], [9.265, 5.117, 12.188], [4.047, 4.688, 8.584], [1.264, 8.144, 6.27], [5.156, 1.198, 7.889], [0.493, 4.634, 6.169], [6.251, 7.87, 9.704], [6.227, 0.996, 11.658], [1.413, 2.624, 9.956], [9.471, 5.82, 7.917], [0.996, 1.225, 6.1], [10.416, 8.448, 5.366], [9.555, 7.668, 14.22], [2.024, 6.709, 6.023], [6.22, 2.295, 5.761], [6.49, 9.203, 6.308], [7.465, 2.416, 8.077], [5.609, 8.139, 7.164], [10.314, 6.889, 10.179], [2.268, 9.375, 5.983], [8.465, 4.971, 15.055], [5.518, 10.246, 5.574], [4.418, 5.551, 22.316], [2.691, 7.074, 17.075], [6.902, 10.8, 20.548], [8.377, 3.8, 21.935], [9.375, 7.223, 18.205], [5.55, 9.066, 18.773], [2.885, 4.373, 16.971], [1.652, 3.797, 20.55], [4.42, 9.049, 22.313], [6.899, 3.801, 20.553], [9.624, 3.808, 20.348], [4.42, 2.05, 22.313], [5.628, 10.73, 16.682], [5.787, 5.551, 20.843], [4.377, 10.802, 20.356], [8.284, 2.186, 18.296], [10.092, 2.878, 13.896], [1.652, 7.297, 20.552], [1.978, 2.045, 22.363], [9.672, 2.052, 22.302], [0.264, 2.068, 18.725], [0.539, 5.547, 20.835], [0.428, 10.651, 16.689], [7.232, 9.051, 22.364], [1.977, 5.544, 22.365], [10.388, 3.81, 16.367], [3.049, 9.243, 18.284], [5.621, 2.017, 18.691], [1.523, 8.978, 16.926], [0.542, 9.046, 20.832], [4.374, 7.302, 20.357], [5.578, 7.486, 16.736], [8.039, 7.506, 16.654], [8.143, 2.503, 15.521], [6.902, 1.892, 16.92], [5.137, 5.592, 18.653], [6.884, 5.818, 16.273], [0.542, 2.046, 20.832], [7.233, 2.049, 22.363], [5.916, 3.818, 16.707], [8.123, 10.638, 16.772], [9.638, 10.821, 18.19], [4.401, 3.715, 18.096], [1.978, 9.048, 22.363], [1.517, 8.501, 14.506], [6.901, 7.3, 20.553], [1.655, 10.797, 20.547], [1.371, 5.613, 16.68], [8.292, 5.345, 17.922], [2.93, 10.082, 15.737], [9.67, 5.552, 22.309], [9.565, 3.733, 18.311], [9.672, 9.048, 22.304], [8.378, 7.298, 21.936], [4.372, 3.805, 20.358], [9.625, 7.301, 20.348], [7.23, 5.55, 22.366], [3.123, 3.796, 21.942], [8.378, 10.798, 21.933], [5.789, 2.049, 20.841], [9.628, 10.8, 20.348], [3.124, 10.796, 21.939], [0.345, 9.047, 18.697], [9.355, 1.67, 12.406], [3.264, 1.952, 17.744], [4.266, 7.431, 18.221], [3.124, 7.296, 21.942], [5.79, 9.05, 20.841], [4.238, 10.858, 18.199], [0.35, 5.478, 18.609], [0.205, 7.38, 16.762], [6.973, 9.075, 17.331], [10.391, 8.75, 11.398], [1.418, 4.731, 11.656], [6.533, 6.521, 14.441], [6.394, 9.082, 14.004], [8.24, 6.35, 13.343], [1.865, 2.043, 15.546], [4.098, 8.729, 13.635], [9.958, 10.394, 12.512], [1.125, 5.877, 14.737]]}, "run_times": ["melt and quench of 2 cells with the learned potential PET-MAD, 64 runs (153 atoms): 2,117 to 4,718 s each on 4 vCPUs (AMD EPYC, Intel Xeon).", "r²SCAN relaxation, 128 runs (153 atoms): 93 to 873 s each on 16 vCPUs (AMD EPYC, Intel Xeon).", "HSE06 single point, 4 runs (153 atoms): 339 to 853 s each on 16 vCPUs (AMD EPYC, Intel Xeon)."]}